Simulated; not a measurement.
{"formula": "MnSnSe4", "space_group": "P2/m", "property": "magnetic moments under pressure", "method": {"name": "r²SCAN+rVV10, from cells of slightly less and more volume with the shape and atoms relaxed, at 0 K", "program": "dft", "known_error": "In our tests of r²SCAN on three strongly magnetic metals, the net moment's fall with pressure was within 12% of the measured one in two of them, but three times too small in YFe₂, and in 29 crystals whose d ln m/d ln V was 1 or more, another meta-GGA found no magnetic order in half, and typically differed by a factor of two in the rest."}, "notes": ["Its molecules, chains or layers are only weakly bound to one another, so the modulus, and any slope per GPa, is rough.", "The values leave out spin–orbit coupling.", "The remaining notes are on the crystal's structure and ground state.", "Without a U, r²SCAN+rVV10 can turn an insulating sulfide or selenide with moments into a metal, as r²SCAN did GaV₄S₈ in our tests, though most such metals had no gap in HSE06 either.", "r²SCAN+rVV10 can give a metal moments that are too large, or that the real one lacks, and can choose the wrong order."], "structure": {"cell": {"a": 6.43, "b": 3.71, "c": 6.403, "beta": 108.77}, "sites": [["Mn", "1a", 0, 0, 0], ["Sn", "1e", 0.5, 0.5, 0], ["Se", "2m", 0.2333, 0, 0.7506], ["Se", "2n", 0.2207, 0.5, 0.2366]], "relaxed_in": "r²SCAN+rVV10", "starting_structure": "a calculated one from the Alexandria database"}, "values": {"log_moment_slope_with_log_volume": 0.37, "hydrostatic_bulk_modulus_GPa": 26.1}, "ground_state": {"method": "r²SCAN+rVV10", "program": "dft", "energy_above_hull_meV_per_atom": 44, "magnetic_order": "antiferromagnetic"}, "notes_on_the_results": {"notes": ["With 2% less and more volume (steps of 0.02 in ln V), and the shape and atoms relaxed, in the same magnetic order, the pressure changes by +0.58 and −0.46 GPa, which is a bulk modulus of 26.1 GPa. Each 1% of volume changes a by 0.08%, b by 0.13% and c by 0.71%, and the angles too.", "The integral of the spin density's size, which is 0.71 μB per atom, changes by −0.75% when squeezed and by +0.72% when stretched, so d ln m/d ln V is 0.37."]}, "run_times": {"this_property": ["r²SCAN+rVV10 relaxation in a fixed cell, 9 runs (12 atoms, 308 k-points, spin-polarised): from 23 s (1 step) to 44 s (3 steps) on 16 vCPUs (AMD EPYC), summing to 5.2 min."]}}